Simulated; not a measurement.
{"reaction": "Rh(thd)(C2H4)2 + H2 → RhH(C2H4)2 + Hthd", "what": "Exchange of thd in bis(ethylene)(2,2,6,6-tetramethyl-3,5-heptanedionato)rhodium with H2, in the gas", "ligands": {"thd": "2,2,6,6-tetramethyl-3,5-heptanedionato", "C2H4": "ethylene"}, "about": "Each species is calculated as one uncharged molecule in vacuum, in its lowest form found, whatever its form in a real solid, liquid or vapour. Molecules are chosen to fill series, and some have never been made.", "series": ["Exchange of X in Rh(C2H4)2X with H2, in the gas"], "method": {"program": "The DFT code, in Gaussian basis sets, with all electrons and scalar relativity (X2C).", "structures": "Shapes, conformers and spins were searched with the learned potential OrbMol-v2. The lowest few of each spin were then relaxed in PBE0-D3(BJ), which also gave the harmonic vibrations. That used x2c-TZVPPall on C and H, and the energies' basis on other atoms.", "energies": "Single points on those structures, each with a search for lower electronic states, in x2c-TZVPPall (quadruple zeta from K on) with added diffuse functions, and with no counterpoise correction. Open shells are unrestricted, and so is a singlet where that lowers it. Each species has the spin that is lowest in ωB97M-V, which is the main method. ωB97M(2) is a double hybrid. Its second-order term can fail badly for a partly filled d shell, above all in the first row.", "thermal_terms": "An ideal gas at 1 bar, of rigid rotors with PBE0-D3(BJ)'s unscaled harmonic vibrations. The entropy of modes under about 100 cm⁻¹ is damped by Grimme's formula. Only one conformer counts, so entropies and free energies of floppy molecules are rough. All the methods share these terms, and the spin–orbit shift.", "charges_and_bond_orders": "Intrinsic charges and spin populations come from the DFT code's own form of intrinsic atomic orbitals, and bond orders are Wiberg–Mayer indices in similar orbitals.", "spin_orbit_coupling": "Its shift is that of self-consistent two-component PBE0, in a triple-zeta basis with spin–orbit core potentials on heavy atoms. A light degenerate radical has its first-order lowering instead, and a free F, Cl or Br atom has its hydride's shift plus that lowering (an atom's from the DFT code's built-in PBE atom)."}, "check_against_measurements": "This reaction counts as unchecked, as the check had too few cases like it. On 30 measured exchange enthalpies (nearly all the mean, per ligand, of replacing all of a centre's halides, methyls or hydrides with HF or water), ωB97M-V is off by a mean of 5 kJ/mol (11%), and passes the marks that were set beforehand.", "check_of_the_search": "Of 139 random reactions that were searched again, with 2.5 times the effort and other random starts, 0 of 263 species and 2 of 32 saddles came out over 4 kJ/mol lower. The largest fall in a barrier was 41 kJ/mol (13%). The reaction enthalpies moved by a mean of 0.1 kJ/mol (0.04%). That leaves out 1 whose repeat hadn't ended.", "products_less_reactants": {"enthalpy_at_298_K_kJ_per_mol": {"ωB97M-V": 129.5, "PBE0-D3(BJ)": 116.2, "r²SCAN-D4": 135.2, "ωB97M(2)": 149.8}, "agreement": "The 4 values agree on its sign. They span 34 kJ/mol, or 26% of ωB97M-V's.", "its_parts_kJ_per_mol": {"ωB97M-V electronic energy": 122.6, "spin–orbit shift": -0.1, "PBE0-D3(BJ) zero-point energy": 12.5, "heating to 298 K": -5.6}, "PBE0-D3(BJ)_entropy_at_298_K_J_per_mol_K": 94, "ωB97M-V_Gibbs_energy_at_1_bar_kJ_per_mol": {"298 K": 101, "500 K": 82, "700 K": 63}, "D3(BJ)_dispersion's_part_of_PBE0's_value_kJ_per_mol": 21.1}, "barrier": {"path": "One step, in the reactant's spin, in which one molecule of the co-reactant binds to the centre, and passes a hydrogen to the leaving ligand's donor atom. No other mechanism was searched, and one may be faster. Oxidative addition followed by reductive elimination, a common path on a centre with d electrons to spare, wasn't searched.", "search": "It's the lowest found in 48 tries with the learned potential OrbMol-v2, refined in PBE0-D3(BJ). Only the potential's own saddle, which lies close by, was followed downhill to both sides.", "check_against_measurements": "This kind of step is unchecked, as the check had no such case. A check on 9 measured activation energies (of β-hydride elimination from alkyls of B, Al and Ga, and of the decay of SiH4, Si2H6 and GeH4) missed its marks, as only 5 gave a saddle in PBE0. With ωB97M-V added for such saddles, 9 of the same cases give one, and ωB97M-V is off by a mean of 10 kJ/mol (6.3%), and most on Si2H6, whose saddle lies under its products. Its changes between like molecules are 83% off, and too few are clear for a verdict.", "notes": ["In enthalpy the saddle lies below the separate products, so parting those takes more than this barrier."], "from_the_separate_reactants_to_the_saddle_without_tunnelling": {"enthalpy_at_298_K_kJ_per_mol": {"ωB97M-V": 123.8, "PBE0-D3(BJ)": 109.3, "r²SCAN-D4": 115.3, "ωB97M(2)": 129.8}, "agreement": "The 4 values agree on its sign. They span 20 kJ/mol, or 17% of ωB97M-V's.", "its_parts_kJ_per_mol": {"ωB97M-V electronic energy": 120.2, "spin–orbit shift": 0.0, "PBE0-D3(BJ) zero-point energy": 9.4, "heating to 298 K": -5.8}, "PBE0-D3(BJ)_entropy_at_298_K_J_per_mol_K": -92, "ωB97M-V_Gibbs_energy_at_1_bar_kJ_per_mol": {"298 K": 151, "500 K": 173, "700 K": 195}, "D3(BJ)_dispersion's_part_of_PBE0's_value_kJ_per_mol": -4.9}, "saddle_in_PBE0-D3(BJ)": {"imaginary_wavenumber_cm⁻¹": 524, "breaking": [{"bond": "H–H", "length_Å": 0.914, "order": 0.53}, {"bond": "Rh–O", "length_Å": 2.93, "order": 0.04}], "forming": [{"bond": "O–H", "length_Å": 1.414, "order": 0.24}, {"bond": "Rh–H", "length_Å": 1.727, "order": 0.28}], "moving_hydrogen's_intrinsic_charge_e": 0.17, "centre's_intrinsic_charge_e": 0.62, "atoms_Å": "Rh 0.000 0.000 0.000; C 3.024 4.835 0.594; C 1.498 4.772 0.677; C 0.912 6.052 0.096; C 1.071 4.651 2.144; C 1.036 3.484 -0.021; O 1.565 2.438 0.438; C 0.106 3.563 -1.072; C -0.673 2.567 -1.662; C -1.594 2.927 -2.839; C -1.475 4.369 -3.313; C -3.037 2.663 -2.402; C -1.232 1.995 -3.998; O -0.782 1.354 -1.316; H 3.469 3.935 1.016; H 3.392 5.702 1.146; H 3.356 4.928 -0.443; H 1.284 6.907 0.665; H -0.178 6.065 0.154; H 1.206 6.200 -0.945; H -0.017 4.607 2.232; H 1.489 3.751 2.592; H 1.422 5.520 2.705; H -0.084 4.557 -1.435; H -2.125 4.516 -4.178; H -0.456 4.613 -3.619; H -1.787 5.081 -2.546; H -3.162 1.630 -2.082; H -3.320 3.318 -1.574; H -3.719 2.854 -3.233; H -0.208 2.169 -4.335; H -1.321 0.951 -3.699; H -1.902 2.175 -4.842; C -1.887 -0.988 -0.190; C -1.960 -0.108 0.870; H -2.226 -0.691 -1.176; H -1.796 -2.054 -0.024; H -2.363 0.889 0.731; H -1.924 -0.464 1.892; C 0.803 -0.869 1.726; C 0.846 -1.800 0.689; H 1.686 -0.300 1.999; H 0.069 -0.963 2.517; H 1.767 -1.984 0.148; H 0.140 -2.622 0.666; H 1.619 0.326 -0.505; H 1.476 1.159 -0.156"}}, "rates": {"method": "Transition-state theory for this one path, with no tunnelling or recrossing, for a free precursor molecule in 100 Pa of the co-reactant. It's capped where the step or its reverse would outrun the collisions of hard spheres 5 Å across. Oxidative addition followed by reductive elimination, a common path on a centre with d electrons to spare, wasn't searched. It's the forward rate alone, in the high-pressure limit, so a small molecule at a reactor's pressure can be far slower, and a surface far faster. The rates aren't checked against measurements, and an error of 10 kJ/mol changes one 8-fold at 300 °C. The methods share their entropies, whose error can be tenfold too, and isn't in the spread.", "200 °C": {"log10_of_the_rate_per_s": {"ωB97M-V": -8.7, "PBE0-D3(BJ)": -7.1, "r²SCAN-D4": -7.8, "ωB97M(2)": -9.4}, "spread_across_methods_in_powers_of_ten": 2.3, "in_ωB97M-V": {"set_by": "the saddle", "ΔH_kJ_per_mol": 121, "log10_of_the_prefactor_of_exp(−ΔH/RT)_per_s": 4.7}}, "300 °C": {"log10_of_the_rate_per_s": {"ωB97M-V": -6.4, "PBE0-D3(BJ)": -5.1, "r²SCAN-D4": -5.6, "ωB97M(2)": -6.9}, "spread_across_methods_in_powers_of_ten": 1.9, "in_ωB97M-V": {"set_by": "the saddle", "ΔH_kJ_per_mol": 120, "log10_of_the_prefactor_of_exp(−ΔH/RT)_per_s": 4.6}}, "400 °C": {"log10_of_the_rate_per_s": {"ωB97M-V": -4.7, "PBE0-D3(BJ)": -3.6, "r²SCAN-D4": -4.1, "ωB97M(2)": -5.2}, "spread_across_methods_in_powers_of_ten": 1.6, "in_ωB97M-V": {"set_by": "the saddle", "ΔH_kJ_per_mol": 120, "log10_of_the_prefactor_of_exp(−ΔH/RT)_per_s": 4.5}}}, "species": [{"species": "Rh(thd)(C2H4)2", "name": "bis(ethylene)(2,2,6,6-tetramethyl-3,5-heptanedionato)rhodium", "formula": "C15H27O2Rh", "spin": "singlet", "spins_tried": ["singlet", "triplet"], "starts_relaxed": {"by the learned potential": 62, "by DFT, until clearly higher": 4}, "in_PBE0-D3(BJ)": {"bonds_to_the_centre": [{"ligand": "thd", "count": 1, "binds": "by 2 of its 2 possible donor atoms", "distances_Å": {"Rh–O": [2.028, 2.029]}, "sum_of_those_bonds'_orders": 0.69, "ligand's_intrinsic_charge_e": -0.5}, {"ligand": "C2H4", "count": 2, "binds": "by 2 of its 2 possible donor atoms", "distances_Å": {"Rh–C": [2.101, 2.101]}, "sum_of_those_bonds'_orders": 1.09, "ligand's_intrinsic_charge_e": -0.1}], "angles_degrees": {"C2H4–Rh–C2H4": [97], "C2H4–Rh–O": [86, 177], "O–Rh–O": [90]}, "centre's_charge_e": {"intrinsic": 0.7, "Bader": 0.72}, "dipole_moment_D": 1.44, "highest_filled_level_eV": -5.95, "orbital_gap_eV": 4.82, "zero_point_energy_kJ_per_mol": 1030.7, "entropy_at_298_K_J_per_mol_K": 622, "strongest_harmonic_infrared_bands_[cm⁻¹,km/mol]": [[1463, 170], [1569, 480], [1628, 493], [3047, 151], [3122, 157]], "atoms_Å": "Rh 0.000 0.000 0.000; C 3.286 3.382 0.291; C 1.845 3.891 0.379; C 1.739 5.221 -0.354; C 1.465 4.095 1.849; C 0.935 2.798 -0.184; O 1.030 1.694 0.430; C 0.101 3.056 -1.275; C -0.772 2.148 -1.880; C -1.633 2.567 -3.073; C -1.433 4.014 -3.501; C -3.098 2.356 -2.681; C -1.279 1.643 -4.242; O -0.942 0.942 -1.530; H 3.395 2.438 0.824; H 3.965 4.114 0.734; H 3.584 3.227 -0.748; H 2.418 5.941 0.110; H 0.731 5.637 -0.299; H 2.022 5.131 -1.404; H 0.439 4.458 1.941; H 1.550 3.160 2.402; H 2.129 4.833 2.304; H 0.133 4.047 -1.688; H -2.080 4.228 -4.353; H -0.404 4.209 -3.811; H -1.694 4.714 -2.705; H -3.273 1.322 -2.387; H -3.377 3.003 -1.847; H -3.745 2.594 -3.527; H -0.237 1.773 -4.543; H -1.431 0.600 -3.969; H -1.912 1.876 -5.102; C -0.553 -1.797 -0.937; C -1.564 -1.401 -0.068; H -0.626 -1.576 -1.997; H 0.104 -2.621 -0.683; H -2.430 -0.869 -0.447; H -1.712 -1.910 0.876; C 0.471 -0.627 1.949; C 1.483 -1.022 1.081; H 0.581 0.277 2.539; H -0.236 -1.349 2.340; H 2.387 -0.429 0.990; H 1.581 -2.059 0.780"}}, {"species": "H2", "name": "hydrogen", "formula": "H2", "smiles": "[H][H]", "spin": "singlet"}, {"species": "RhH(C2H4)2", "name": "bis(ethylene)hydridorhodium", "formula": "C4H9Rh", "spin": "singlet", "spins_tried": ["singlet", "triplet"], "starts_relaxed": {"by the learned potential": 38, "by DFT, until clearly higher": 3}, "in_PBE0-D3(BJ)": {"bonds_to_the_centre": [{"ligand": "H", "count": 1, "distances_Å": {"Rh–H": 1.5}, "bond_order": 0.91, "relaxed_force_constant_N_per_m": 308, "ligand's_intrinsic_charge_e": 0.0}, {"ligand": "C2H4", "count": 2, "binds": "by 2 of its 2 possible donor atoms", "distances_Å": {"Rh–C": [2.105, 2.126]}, "sum_of_those_bonds'_orders": 1.03, "ligand's_intrinsic_charge_e": -0.21}], "angles_degrees": {"C2H4–Rh–C2H4": [140], "C2H4–Rh–H": [90]}, "centre's_charge_e": {"intrinsic": 0.42, "Bader": 0.34}, "dipole_moment_D": 0.97, "highest_filled_level_eV": -6.51, "orbital_gap_eV": 4.97, "zero_point_energy_kJ_per_mol": 301.0, "entropy_at_298_K_J_per_mol_K": 348, "strongest_harmonic_infrared_bands_[cm⁻¹,km/mol]": [[368, 41], [456, 25], [1242, 88], [2293, 39], [3109, 29]], "atoms_Å": "Rh 0.000 0.000 0.000; H -1.224 0.590 -0.636; C 0.678 -0.703 -1.889; C 1.114 0.609 -1.679; H 1.371 -1.530 -1.757; H -0.150 -0.901 -2.561; H 0.630 1.443 -2.175; H 2.137 0.807 -1.368; C 0.136 1.709 1.222; C -0.593 0.731 1.906; H 1.181 1.887 1.464; H -0.363 2.551 0.754; H -0.117 0.157 2.697; H -1.673 0.809 1.983"}}, {"species": "Hthd", "name": "2,2,6,6-tetramethyl-3,5-heptanedione (enol)", "formula": "C11H20O2", "smiles": "CC(C)(C)C(=O)/C=C(\\O)C(C)(C)C", "spin": "singlet"}], "run_times": ["search over shapes, conformers and spins, with the learned potential OrbMol-v2, 4 runs (2 to 45 atoms): 10 to 628 s each on 4 vCPUs (AMD EPYC).", "PBE0-D3(BJ) relaxations and vibrations, in the DFT code, 2 runs (33 to 45 atoms): 122 to 1,394 s each on 16 vCPUs (AMD EPYC).", "single points in four functionals, with PBE0's charges and bond orders, in the DFT code, 2 runs (33 to 45 atoms): 116 to 607 s each on 16 vCPUs (AMD EPYC).", "PBE0-D3(BJ) relaxations and vibrations, in the DFT code, 2 runs (2 to 14 atoms): 3 to 204 s each on 4 vCPUs (AMD EPYC).", "single points in four functionals, with PBE0's charges and bond orders, in the DFT code, 2 runs (2 to 14 atoms): 10 to 247 s each on 4 vCPUs (AMD EPYC).", "PBE0 single points without and with spin–orbit coupling, in the DFT code, 2 runs (45 to 47 atoms): 50 to 54 s each on 16 vCPUs (AMD EPYC).", "PBE0 single points without and with spin–orbit coupling, in the DFT code, 2 runs (2 to 14 atoms): 3 to 14 s each on 4 vCPUs (AMD EPYC).", "PBE0 single points without and with spin–orbit coupling, in the DFT code (33 atoms): 37 s on 8 vCPUs (AMD EPYC).", "search for the saddle point, with the learned potential OrbMol-v2 (47 atoms): 2,751 s on 4 vCPUs (AMD EPYC).", "PBE0-D3(BJ) saddle search and vibrations, in the DFT code (47 atoms): 508 s on 32 vCPUs (Intel Xeon).", "single points in four functionals, with PBE0's charges and bond orders, in the DFT code (47 atoms): 335 s on 32 vCPUs (AMD EPYC)."]}